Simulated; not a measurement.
{"subject": "Diffusion of P along the Σ17 (410)[001] symmetric tilt boundary of Cu (fcc)", "series": ["Solutes and the host's own atoms diffusing along the Σ17 (410)[001] symmetric tilt boundary of Cu (fcc), in which the moving element changes", "Diffusion of P along grain boundaries of Cu (fcc), in which the boundary changes", "Diffusion of P along the Σ17 (410)[001] symmetric tilt boundary of metals, in which the host changes"], "method": "Plane-wave PAW r²SCAN, at a cutoff of 450 eV, with no spin–orbit coupling, zero-point energy, tunnelling or entropy. The periodic cell has 162 sites and one defect, 9.1 Å from its images. Its size is fixed, as are the atoms at its second boundary, 12.0 Å away. The perfect crystal's cell has 108 sites, and meshes that are about as dense. A learned potential proposed the defect's forms and the hops between them, some of several atoms at once, within about 4.5 Å of the boundary. An optimiser of ours then relaxed on r²SCAN's forces the forms that might be lowest, and the forms and saddles of the lowest routes, aiming at 0.03 eV/Å, on 4 k-points and with a Gaussian smearing of 0.25 eV. Those runs had no spin. It passed by those of the host's hops that the potential, corrected by the case's DFT results, put about 0.3 eV or more under their route's top. For some lesser hop it found only a path that stays under the route's top, and no saddle. Hops in which atoms pass from site to site in a ring round the cell were left out. Each relaxed hop was traced from end to end, in steps that move no atom by more than about 1 Å, so a short one may have no points but its ends and its top. No frequencies were calculated. Each energy is a single point on 32 k-points, with a search for lower electronic states, extrapolated from a smearing of 0.15 eV. There the program solves a few k-points and interpolates to the rest, and the search's trials take a coarser mesh. The other methods are such single points on r²SCAN's deciding structures, on 32 k-points, scaled to their own volume of Cu: PBEsol (360 eV, lengths × 0.9964) and RPBE (360 eV, lengths × 1.0269). Lengths, charges and moments are r²SCAN's. A route is a chain of hops that carries P on without end, at least partly along the named direction, and its migration barrier is its highest point over that defect's lowest form. A guest and its vacancy or extra atom travel together, within about half the cell's width, so routes on which they part are left out. Each activation energy counts from the lowest state in its own cell, so where the boundary binds the mover it can have a higher one than the crystal and still carry more. An activation energy adds the cost of forming that defect from the lowest state of P in the same cell, with the host's atoms taken from or given to the perfect crystal.", "known_errors": "In random cases without a gap, a second search, twice as hard and on another potential, changed the easiest direction's value by 0.03 eV on average (2% of the mean value), and by over 0.1 eV in 4 of 32, and the other direction's by 0.02 eV on average (1% of the mean value), and by over 0.1 eV in 3 of 32. In tests, mostly of metals' grain boundaries, a new search in a cell of about twice the area changed the easiest direction's value by 0.15 eV on average (8% of the mean value), and by over 0.1 eV in 7 of 12, and the other direction's by 0.13 eV on average (6% of the mean value), and by over 0.1 eV in 3 of 11. One ordered boundary or interface at 0 K isn't a real one, which is more disordered and has many routes.", "lab_check": "This sort missed its lab check, of activation energies in metals. Differences between guests in one metal were off by 0.41 eV, or 148% of their measured size. Differences between metals' self-diffusion were off by 0.50 eV, or 54% of their measured size. Most guests' measurements are of the triple product, which includes segregation, and were compared with the route's top over the guest in the perfect crystal. The median of three of our higher-energy boundaries stood for a polycrystal. Each was taken in its easiest direction, though a real polycrystal needs the harder ones too.", "clean_boundary": {"method": "r²SCAN", "crystal": "fcc", "sigma": 17, "disorientation_deg": 28.07, "energy_J_m2": 0.984, "excess_volume_A": 0.25, "work_of_separation_J_m2": 2.79, "roomiest_hole_radius_A": 2.03, "roomiest_hole_radius_in_the_bulk_A": 1.79, "repeat_in_coincidence_cells": 1, "found_by": "A search of 1,750 trials on interatomic potentials, ranked by the learned PET-MAD, varied the grains' slide, the boundary's number of atoms and its repeat, at the crystal's composition. r²SCAN relaxed the lowest candidates, and this is the lowest of those that ended soundly, or the simplest that ties with it."}, "doubts": ["Some of these results are doubtful; see the notes after them."], "in_the_perfect_crystal": [{"defect": "P on a site", "searched": {"PET-MAD": {"starts": 5, "forms": 1}, "r²SCAN": {"forms": 1}}, "forms": [{"form": "A", "P": {"neighbours_A": {"Cu": [2.53, 2.53, 2.53, 2.53, 2.53, 2.53, 2.53, 2.53, 2.53, 2.53, 2.53, 2.53]}, "next_atom_beyond_those_A": 3.6, "Voronoi_volume_A3": 11.4, "from_the_nearest_Cu_site_A": 0.0, "Bader_charge_e": -0.57}, "over_the_lowest_form_eV": {"r²SCAN": 0.0}}], "lowest_form_over_the_lowest_state_of_P_here_eV": {"r²SCAN": 0.0, "PBEsol": 0.0, "RPBE": 0.0}}, {"defect": "P in place of Cu, with one Cu vacancy", "searched": {"PET-MAD": {"starts": 20, "forms": 5, "paths": 9}, "r²SCAN": {"forms": 1, "paths": 2}}, "forms": [{"form": "A", "P": {"neighbours_A": {"Cu": [2.48, 2.48, 2.48, 2.48, 2.5, 2.53, 2.53, 2.53, 2.53, 2.53, 2.54]}, "next_atom_beyond_those_A": 3.59, "Voronoi_volume_A3": 12.0, "from_the_nearest_Cu_site_A": 0.01, "Bader_charge_e": -0.57}, "emptiest_Cu_site_before_it_was_emptied": {"neighbours_A": {"Cu": [2.53, 2.53, 2.53, 2.53, 2.53, 2.53, 2.53, 2.53, 2.53, 2.53, 2.53, 2.53]}, "next_atom_beyond_those_A": 3.58, "Voronoi_volume_A3": 11.4}, "nearest_atom_to_that_site_now_A": 2.47, "P_to_that_A": 2.52, "over_the_lowest_form_eV": {"r²SCAN": 0.0}}], "lowest_form_over_the_lowest_state_of_P_here_eV": {"r²SCAN": 0.89, "PBEsol": 1.01, "RPBE": 0.78}, "main_hops": [{"hop": 1, "between_forms": ["A", "A"], "atoms_that_move_A": [["P", 2.52]], "P_at_the_top": {"neighbours_A": {"Cu": [2.25, 2.25, 2.26, 2.26]}, "next_atom_beyond_those_A": 2.73, "Voronoi_volume_A3": 14.1, "Bader_charge_e": -0.41}, "top_over_its_two_ends_eV": {"r²SCAN": [0.6, 0.6]}, "top_over_the_lowest_form_eV": {"r²SCAN": 0.6}}, {"hop": 2, "between_forms": ["A", "A"], "atoms_that_move_A": [["Cu", 2.42]], "Cu_at_the_top": {"neighbours_A": {"P": [2.25], "Cu": [2.34, 2.36, 2.37, 2.68, 2.68, 2.79, 2.79]}, "next_atom_beyond_those_A": 3.22, "Voronoi_volume_A3": 14.4, "Bader_charge_e": 0.15}, "top_over_its_two_ends_eV": {"r²SCAN": [0.62, 0.62]}, "top_over_the_lowest_form_eV": {"r²SCAN": 0.62}}], "lowest_route_in_any_direction": {"hops_in_a_repeat": 4, "repeat_A": 2.53, "highest_hop": 2, "migration_barrier_eV": {"r²SCAN": 0.62, "PBEsol": 0.63, "RPBE": 0.51}}}, {"defect": "P as an interstitial, or on a site beside an interstitial Cu atom", "searched": {"PET-MAD": {"starts": 59, "forms": 5, "paths": 168}, "r²SCAN": {"forms": 1, "paths": 1, "further_tops_looked_at": 1}}, "forms": [{"form": "A", "P": {"neighbours_A": {"Cu": [2.06, 2.15, 2.15, 2.15, 2.16, 2.39]}, "next_atom_beyond_those_A": 2.72, "Voronoi_volume_A3": 9.7, "from_the_nearest_Cu_site_A": 1.21, "Bader_charge_e": -0.44}, "host_atoms_well_off_their_sites": 1, "over_the_lowest_form_eV": {"r²SCAN": 0.0}}], "lowest_form_over_the_lowest_state_of_P_here_eV": {"r²SCAN": 2.29, "PBEsol": 2.41, "RPBE": 1.87}, "main_hops": [{"hop": 1, "between_forms": ["A", "A"], "atoms_that_move_A": [["P", 1.71], ["Cu", 1.21]], "P_at_the_top": {"neighbours_A": {"Cu": [2.02, 2.02, 2.27, 2.27, 2.28, 2.28]}, "next_atom_beyond_those_A": 2.79, "Voronoi_volume_A3": 9.8, "Bader_charge_e": -0.4}, "top_over_its_two_ends_eV": {"r²SCAN": [0.63, 0.63]}, "top_over_the_lowest_form_eV": {"r²SCAN": 0.63}}], "lowest_route_in_any_direction": {"hops_in_a_repeat": 2, "repeat_A": 2.53, "highest_hop": 1, "migration_barrier_eV": {"r²SCAN": 0.63, "PBEsol": 0.64, "RPBE": 0.55}}}], "at_the_boundary": [{"defect": "P on a site", "searched": {"PET-MAD": {"starts": 28, "forms": 12}, "r²SCAN": {"forms": 2}}, "forms": [{"form": "A", "P": {"height_A": 1.24, "neighbours_A": {"Cu": [2.25, 2.33, 2.35, 2.35, 2.37, 2.38, 2.52, 2.52, 2.86, 2.87]}, "next_atom_beyond_those_A": 3.34, "Voronoi_volume_A3": 11.7, "from_the_nearest_Cu_site_A": 0.11, "Bader_charge_e": -0.56}, "over_the_lowest_form_eV": {"r²SCAN": 0.0}}, {"form": "B", "P": {"height_A": 0.01, "neighbours_A": {"Cu": [2.32, 2.33, 2.34, 2.34, 2.34, 2.35, 2.42, 2.43, 2.56, 2.56]}, "next_atom_beyond_those_A": 3.33, "Voronoi_volume_A3": 10.4, "from_the_nearest_Cu_site_A": 0.02, "Bader_charge_e": -0.59}, "over_the_lowest_form_eV": {"r²SCAN": 0.07}}], "lowest_form_over_the_lowest_state_of_P_here_eV": {"r²SCAN": 0.0, "PBEsol": 0.0, "RPBE": 0.0}}, {"defect": "P in place of Cu, with one Cu vacancy", "searched": {"PET-MAD": {"starts": 256, "forms": 247, "paths": 407}, "r²SCAN": {"forms": 29, "paths": 24, "further_tops_looked_at": 4}}, "forms": [{"form": "A", "P": {"height_A": 1.24, "neighbours_A": {"Cu": [2.2, 2.29, 2.33, 2.33, 2.38, 2.38, 2.39, 2.71, 2.71]}, "next_atom_beyond_those_A": 3.31, "Voronoi_volume_A3": 11.1, "from_the_nearest_Cu_site_A": 0.1, "Bader_charge_e": -0.59}, "emptiest_Cu_site_before_it_was_emptied": {"height_A": 0.0, "neighbours_A": {"Cu": [2.37, 2.37, 2.38, 2.38, 2.38, 2.38, 2.43, 2.43, 2.54, 2.54]}, "next_atom_beyond_those_A": 3.29, "Voronoi_volume_A3": 10.8}, "nearest_atom_to_that_site_now_A": 2.1, "P_to_that_A": 2.51, "over_the_lowest_form_eV": {"r²SCAN": 0.0}}, {"form": "B", "P": {"height_A": 1.24, "neighbours_A": {"Cu": [2.25, 2.32, 2.32, 2.35, 2.36, 2.39, 2.48, 2.52]}, "next_atom_beyond_those_A": 2.87, "Voronoi_volume_A3": 11.6, "from_the_nearest_Cu_site_A": 0.14, "Bader_charge_e": -0.55}, "emptiest_Cu_site_before_it_was_emptied": {"height_A": 1.15, "neighbours_A": {"Cu": [2.31, 2.37, 2.43, 2.43, 2.43, 2.48, 2.55, 2.55, 2.65, 2.65]}, "next_atom_beyond_those_A": 3.39, "Voronoi_volume_A3": 11.9}, "nearest_atom_to_that_site_now_A": 1.99, "P_to_that_A": 3.54, "over_the_lowest_form_eV": {"r²SCAN": 0.42}}, {"form": "C", "P": {"height_A": 0.39, "neighbours_A": {"Cu": [2.26, 2.27, 2.31, 2.31, 2.31, 2.4, 2.47, 2.48]}, "next_atom_beyond_those_A": 3.16, "Voronoi_volume_A3": 11.8, "from_the_nearest_Cu_site_A": 1.87, "Bader_charge_e": -0.53}, "emptiest_Cu_site_before_it_was_emptied": {"height_A": 1.15, "neighbours_A": {"Cu": [2.31, 2.37, 2.43, 2.43, 2.43, 2.48, 2.55, 2.55, 2.65, 2.65]}, "next_atom_beyond_those_A": 3.39, "Voronoi_volume_A3": 11.9}, "nearest_atom_to_that_site_now_A": 1.97, "P_to_that_A": 1.97, "over_the_lowest_form_eV": {"r²SCAN": 0.47}}, {"form": "D", "P": {"height_A": 1.69, "neighbours_A": {"Cu": [2.17, 2.27, 2.29, 2.3, 2.3, 2.38, 2.49, 2.52, 2.63]}, "next_atom_beyond_those_A": 3.27, "Voronoi_volume_A3": 10.8, "from_the_nearest_Cu_site_A": 0.99, "Bader_charge_e": -0.57}, "emptiest_Cu_site_before_it_was_emptied": {"height_A": 1.85, "neighbours_A": {"Cu": [2.37, 2.43, 2.43, 2.49, 2.56, 2.56, 2.59, 2.59, 2.59, 2.59, 2.62, 2.85]}, "next_atom_beyond_those_A": 3.44, "Voronoi_volume_A3": 11.7}, "nearest_atom_to_that_site_now_A": 1.77, "P_to_that_A": 2.0, "host_atoms_well_off_their_sites": 3, "over_the_lowest_form_eV": {"r²SCAN": 0.83}}, {"form": "E", "P": {"height_A": 2.61, "neighbours_A": {"Cu": [2.22, 2.3, 2.3, 2.31, 2.31, 2.34, 2.38, 2.46, 2.73, 2.79]}, "next_atom_beyond_those_A": 3.27, "Voronoi_volume_A3": 10.5, "from_the_nearest_Cu_site_A": 0.48, "Bader_charge_e": -0.58}, "emptiest_Cu_site_before_it_was_emptied": {"height_A": 2.2, "neighbours_A": {"Cu": [2.37, 2.43, 2.43, 2.53, 2.53, 2.54, 2.55, 2.59, 2.59, 2.6, 2.89, 2.89]}, "next_atom_beyond_those_A": 3.52, "Voronoi_volume_A3": 11.9}, "nearest_atom_to_that_site_now_A": 1.32, "P_to_that_A": 3.4, "host_atoms_well_off_their_sites": 4, "over_the_lowest_form_eV": {"r²SCAN": 0.87}}], "lowest_form_over_the_lowest_state_of_P_here_eV": {"r²SCAN": 0.13, "PBEsol": 0.16, "RPBE": 0.08}, "main_hops": [{"hop": 1, "between_forms": ["one that isn't listed", "B"], "atoms_that_move_A": [["Cu", 1.67]], "Cu_at_the_top": {"height_A": 1.04, "neighbours_A": {"Cu": [2.29, 2.34, 2.4, 2.53, 2.61, 2.7, 2.83], "P": [2.34]}, "next_atom_beyond_those_A": 2.98, "Voronoi_volume_A3": 13.3, "Bader_charge_e": 0.11}, "top_over_the_lowest_form_eV": {"r²SCAN": 0.7}}, {"hop": 2, "between_forms": ["one that isn't listed", "one that isn't listed"], "atoms_that_move_A": [["Cu", 1.86], ["Cu", 0.86]], "Cu_at_the_top": {"height_A": 0.99, "neighbours_A": {"Cu": [2.28, 2.32, 2.33, 2.49, 2.53, 2.53, 2.78], "P": [2.62]}, "next_atom_beyond_those_A": 3.08, "Voronoi_volume_A3": 13.0, "Bader_charge_e": 0.05}, "top_over_the_lowest_form_eV": {"r²SCAN": 0.76}}, {"hop": 3, "between_forms": ["C", "B"], "atoms_that_move_A": [["P", 1.97]], "P_at_the_top": {"height_A": 0.81, "neighbours_A": {"Cu": [2.2, 2.21, 2.28, 2.28, 2.35, 2.4]}, "next_atom_beyond_those_A": 2.93, "Voronoi_volume_A3": 12.5, "Bader_charge_e": -0.49}, "top_over_its_two_ends_eV": {"r²SCAN": [0.32, 0.38]}, "top_over_the_lowest_form_eV": {"r²SCAN": 0.79}}, {"hop": 4, "between_forms": ["one that isn't listed", "one that isn't listed"], "atoms_that_move_A": [["Cu", 1.86]], "Cu_at_the_top": {"height_A": 0.49, "neighbours_A": {"Cu": [2.32, 2.32, 2.32, 2.47, 2.47, 2.6, 2.6]}, "next_atom_beyond_those_A": 3.05, "Voronoi_volume_A3": 13.5, "Bader_charge_e": 0.01}, "top_over_the_lowest_form_eV": {"r²SCAN": 1.13}}, {"hop": 5, "between_forms": ["one that isn't listed", "one that isn't listed"], "atoms_that_move_A": [["Cu", 1.7], ["Cu", 1.54], ["Cu", 1.11], ["Cu", 0.82]], "Cu_at_the_top": {"height_A": 0.94, "neighbours_A": {"Cu": [2.29, 2.33, 2.34, 2.43, 2.49, 2.53, 2.57, 2.59]}, "next_atom_beyond_those_A": 3.0, "Voronoi_volume_A3": 12.6, "Bader_charge_e": -0.02}, "top_over_the_lowest_form_eV": {"r²SCAN": 1.15}}, {"hop": 6, "between_forms": ["D", "E"], "atoms_that_move_A": [["P", 2.54], ["Cu", 1.63]], "P_at_the_top": {"height_A": 2.06, "neighbours_A": {"Cu": [2.17, 2.23, 2.3, 2.34, 2.35, 2.38, 2.42]}, "next_atom_beyond_those_A": 2.83, "Voronoi_volume_A3": 11.5, "Bader_charge_e": -0.5}, "top": "A saddle that converged only to 0.24 eV/Å.", "top_over_its_two_ends_eV": {"r²SCAN": [0.34, 0.3]}, "top_over_the_lowest_form_eV": {"r²SCAN": 1.17}}, {"hop": 7, "between_forms": ["E", "one that isn't listed"], "atoms_that_move_A": [["Cu", 1.84], ["Cu", 1.34], ["Cu", 1.16], ["Cu", 0.99]], "Cu_at_the_top": {"height_A": 1.01, "neighbours_A": {"Cu": [2.29, 2.33, 2.33, 2.5, 2.51, 2.54, 2.55, 2.72]}, "next_atom_beyond_those_A": 3.0, "Voronoi_volume_A3": 12.9, "Bader_charge_e": 0.0}, "top_over_the_lowest_form_eV": {"r²SCAN": 1.18}}], "lowest_route_along_[001]": {"hops_in_a_repeat": 8, "repeat_A": {"[001]": 3.58, "[1-40]": 0.0}, "highest_hop": 3, "migration_barrier_eV": {"r²SCAN": 0.79, "PBEsol": 0.84, "RPBE": 0.69}}, "lowest_route_along_[1-40]": {"highest_hop": 7, "migration_barrier_eV": {"r²SCAN": 1.18, "PBEsol": 1.15, "RPBE": 1.02}}}, {"defect": "P as an interstitial, or on a site beside an interstitial Cu atom", "searched": {"PET-MAD": {"starts": 162, "forms": 91, "paths": 789}, "r²SCAN": {"forms": 10, "paths": 7, "further_tops_looked_at": 9}}, "forms": [{"form": "A", "P": {"height_A": 0.04, "neighbours_A": {"Cu": [2.25, 2.25, 2.27, 2.29, 2.3, 2.3, 2.3, 2.47, 2.48, 2.82, 2.92]}, "next_atom_beyond_those_A": 3.58, "Voronoi_volume_A3": 9.8, "from_the_nearest_Cu_site_A": 1.94, "Bader_charge_e": -0.57}, "over_the_lowest_form_eV": {"r²SCAN": 0.0}}, {"form": "B", "P": {"height_A": 1.18, "neighbours_A": {"Cu": [2.27, 2.29, 2.29, 2.3, 2.38, 2.39, 2.47, 2.53, 2.6]}, "next_atom_beyond_those_A": 3.02, "Voronoi_volume_A3": 11.1, "from_the_nearest_Cu_site_A": 0.28, "Bader_charge_e": -0.55}, "Cu_atom_farthest_off_a_site": {"height_A": 0.26, "neighbours_A": {"P": [2.29], "Cu": [2.33, 2.35, 2.38, 2.38, 2.41, 2.43, 2.47, 2.54, 2.56]}, "next_atom_beyond_those_A": 3.04, "Voronoi_volume_A3": 10.7, "from_the_nearest_Cu_site_A": 1.81}, "P_to_that_A": 2.29, "host_atoms_well_off_their_sites": 1, "over_the_lowest_form_eV": {"r²SCAN": 0.01}}, {"form": "C", "P": {"height_A": 1.65, "neighbours_A": {"Cu": [2.24, 2.28, 2.34, 2.34, 2.37, 2.37, 2.38, 2.47, 2.48]}, "next_atom_beyond_those_A": 2.9, "Voronoi_volume_A3": 10.5, "from_the_nearest_Cu_site_A": 0.53, "Bader_charge_e": -0.55}, "Cu_atom_farthest_off_a_site": {"height_A": 0.41, "neighbours_A": {"P": [2.28], "Cu": [2.36, 2.41, 2.41, 2.42, 2.46, 2.46, 2.46, 2.46, 2.48]}, "next_atom_beyond_those_A": 3.33, "Voronoi_volume_A3": 10.8, "from_the_nearest_Cu_site_A": 1.79}, "P_to_that_A": 2.28, "host_atoms_well_off_their_sites": 1, "over_the_lowest_form_eV": {"r²SCAN": 0.38}}, {"form": "D", "P": {"height_A": 1.93, "neighbours_A": {"Cu": [2.35, 2.36, 2.4, 2.41, 2.45, 2.49, 2.51, 2.52, 2.52, 2.68, 2.8]}, "next_atom_beyond_those_A": 3.25, "Voronoi_volume_A3": 11.4, "from_the_nearest_Cu_site_A": 0.19, "Bader_charge_e": -0.55}, "Cu_atom_farthest_off_a_site": {"height_A": 0.16, "neighbours_A": {"Cu": [2.31, 2.33, 2.34, 2.36, 2.37, 2.38, 2.39, 2.49, 2.54, 2.54, 2.95]}, "next_atom_beyond_those_A": 3.64, "Voronoi_volume_A3": 10.4, "from_the_nearest_Cu_site_A": 1.87}, "P_to_that_A": 4.15, "host_atoms_well_off_their_sites": 1, "over_the_lowest_form_eV": {"r²SCAN": 0.62}}], "lowest_form_over_the_lowest_state_of_P_here_eV": {"r²SCAN": 0.28, "PBEsol": 0.22, "RPBE": 0.18}, "main_hops": [{"hop": 1, "between_forms": ["A", "B"], "atoms_that_move_A": [["P", 1.96], ["Cu", 1.95]], "P_at_the_top": {"height_A": 0.56, "neighbours_A": {"Cu": [2.25, 2.26, 2.27, 2.31, 2.33, 2.36, 2.4]}, "next_atom_beyond_those_A": 2.7, "Voronoi_volume_A3": 11.1, "Bader_charge_e": -0.51}, "top_over_its_two_ends_eV": {"r²SCAN": [0.27, 0.26]}, "top_over_the_lowest_form_eV": {"r²SCAN": 0.27}}, {"hop": 2, "between_forms": ["B", "B"], "atoms_that_move_A": [["Cu", 2.17], ["Cu", 2.17]], "Cu_at_the_top": {"height_A": 0.46, "neighbours_A": {"P": [2.27], "Cu": [2.31, 2.39, 2.41, 2.42, 2.46, 2.52, 2.67, 2.69, 2.8]}, "next_atom_beyond_those_A": 3.11, "Voronoi_volume_A3": 11.8, "Bader_charge_e": 0.05}, "top_over_its_two_ends_eV": {"r²SCAN": [0.31, 0.31]}, "top_over_the_lowest_form_eV": {"r²SCAN": 0.33}}, {"hop": 3, "between_forms": ["D", "C"], "atoms_that_move_A": [["Cu", 2.39], ["Cu", 2.07], ["P", 2.06], ["Cu", 1.77]], "P_at_the_top": {"height_A": 1.71, "neighbours_A": {"Cu": [2.2, 2.22, 2.29, 2.35, 2.37, 2.39, 2.45, 2.66]}, "next_atom_beyond_those_A": 3.04, "Voronoi_volume_A3": 11.6, "Bader_charge_e": -0.52}, "top_over_its_two_ends_eV": {"r²SCAN": [0.61, 0.85]}, "top_over_the_lowest_form_eV": {"r²SCAN": 1.23}}], "lowest_route_along_[001]": {"hops_in_a_repeat": 3, "repeat_A": {"[001]": 3.58, "[1-40]": 0.0}, "highest_hop": 2, "migration_barrier_eV": {"r²SCAN": 0.33, "PBEsol": 0.34, "RPBE": 0.3}}, "lowest_route_along_[1-40]": {"hops_in_a_repeat": 10, "repeat_A": {"[001]": 1.79, "[1-40]": 7.37}, "highest_hop": 3, "migration_barrier_eV": {"r²SCAN": 1.23, "PBEsol": 1.31, "RPBE": 1.09}}}], "result": {"in the perfect crystal": {"carried_in_r²SCAN_by": "P in place of Cu, with one Cu vacancy", "activation_energy_eV": {"r²SCAN": 1.5, "PBEsol": 1.64, "RPBE": 1.29}}, "along [001]": {"carried_in_r²SCAN_by": "P as an interstitial, or on a site beside an interstitial Cu atom", "activation_energy_eV": {"r²SCAN": 0.61, "PBEsol": 0.56, "RPBE": 0.49}}, "along [1-40]": {"carried_in_r²SCAN_by": "P in place of Cu, with one Cu vacancy", "activation_energy_eV": {"r²SCAN": 1.31, "PBEsol": 1.31, "RPBE": 1.1}}, "segregation_energy_eV_negative_if_bound": {"r²SCAN": -0.79, "PBEsol": -0.72, "RPBE": -0.67}, "easiest_top_over_the_lowest_state_in_the_perfect_crystal_eV": {"r²SCAN": -0.18, "PBEsol": -0.16, "RPBE": -0.19}, "easiest_direction_less_the_perfect_crystal_eV": {"r²SCAN": -0.9, "PBEsol": -1.08, "RPBE": -0.8}, "agreement": "The methods agree on the sign. In r²SCAN, PBEsol and RPBE the activation energy is lower along the boundary. They span 0.28 eV, or 26% of the largest.", "with_the_segregation_energy_counted": {"about": "That difference plus the segregation energy is the change in the activation energy of the flux of P, while it's dilute and in equilibrium with the perfect crystal. A strongly bound one soon fills its sites, and then gains less.", "easiest_direction_less_the_perfect_crystal_eV": {"r²SCAN": -1.69, "PBEsol": -1.8, "RPBE": -1.48}, "agreement": "The methods agree on the sign. In r²SCAN, PBEsol and RPBE that flux has a lower activation energy along the boundary. They span 0.32 eV, or 18% of the largest."}, "log10_rates": {"about": "The common logarithm of (kT/h) exp(−E/kT), per second, with that activation energy as E. The prefactor is assumed, and entropies and correlation are left out, so it may be off by a few powers of ten.", "at_100_C": {"easiest direction": {"r²SCAN": 4.7, "PBEsol": 5.3, "RPBE": 6.3, "spread": 1.6}, "perfect crystal": {"r²SCAN": -7.4, "PBEsol": -9.3, "RPBE": -4.5, "spread": 4.8}}, "at_400_C": {"easiest direction": {"r²SCAN": 8.6, "PBEsol": 9.0, "RPBE": 9.5, "spread": 0.9}, "perfect crystal": {"r²SCAN": 1.9, "PBEsol": 0.9, "RPBE": 3.5, "spread": 2.6}}}}, "structures": {"of": "P as an interstitial, or on a site beside an interstitial Cu atom, at the boundary, relaxed in r²SCAN", "cell_A": [[5.3635, -7.3714, 0.0], [5.3635, 7.3714, 0.0], [0.0, 0.0, 23.923]], "boundary_at_z_A": 11.96, "symbols": "Cu Cu Cu Cu Cu Cu Cu Cu Cu Cu Cu Cu Cu Cu Cu Cu Cu Cu Cu Cu Cu Cu Cu Cu Cu Cu Cu Cu Cu Cu Cu Cu Cu Cu Cu Cu Cu Cu Cu Cu Cu Cu Cu Cu Cu Cu Cu Cu Cu Cu Cu Cu Cu Cu Cu Cu Cu Cu Cu Cu Cu Cu Cu Cu Cu Cu Cu Cu Cu Cu Cu Cu Cu Cu Cu Cu Cu Cu Cu Cu Cu Cu Cu Cu Cu Cu Cu Cu Cu Cu Cu Cu Cu Cu Cu Cu Cu Cu Cu Cu Cu Cu Cu Cu Cu Cu Cu Cu Cu Cu Cu Cu Cu Cu Cu Cu Cu Cu Cu Cu Cu Cu Cu Cu Cu Cu Cu Cu Cu Cu Cu Cu Cu Cu Cu Cu Cu Cu Cu Cu Cu Cu Cu Cu Cu Cu Cu Cu Cu Cu Cu Cu Cu Cu Cu Cu Cu Cu Cu Cu Cu Cu P", "lowest_form_A": [[1.79, 3.15, 0.0], [0.0, 5.0, 0.0], [1.79, 6.81, 0.0], [0.0, 1.58, 1.15], [0.0, 7.17, 1.53], [1.79, 5.32, 1.85], [1.79, 5.32, 22.07], [0.0, 7.17, 22.39], [0.0, 1.58, 22.77], [5.36, 3.15, 0.0], [3.58, 5.0, 0.0], [5.36, 6.81, 0.0], [3.58, 1.58, 1.15], [3.58, 7.17, 1.53], [5.36, 5.32, 1.85], [5.36, 5.32, 22.07], [3.58, 7.17, 22.39], [3.58, 1.58, 22.77], [8.94, 3.15, 0.0], [7.15, 5.0, 0.0], [8.94, 6.81, 0.0], [7.15, 1.58, 1.15], [7.15, 7.17, 1.53], [8.94, 5.32, 1.85], [8.94, 5.32, 22.07], [7.15, 7.17, 22.39], [7.15, 1.58, 22.77], [0.0, 3.71, 2.18], [1.79, 2.0, 2.73], [0.0, 0.19, 3.2], [-0.0, 5.82, 3.6], [1.79, 4.12, 4.01], [-0.0, 2.4, 4.41], [1.79, 0.64, 4.88], [1.79, 6.26, 5.32], [-0.01, 4.54, 5.75], [1.79, 2.82, 6.13], [-0.0, 1.09, 6.57], [0.02, 6.71, 7.02], [1.8, 4.94, 7.47], [0.0, 3.24, 7.89], [1.79, 1.57, 8.26], [1.8, 7.17, 8.73], [0.05, 5.35, 9.16], [1.79, 3.64, 9.75], [-0.0, 2.03, 10.07], [1.8, 0.3, 10.26], [1.79, 5.79, 10.8], [0.07, 4.18, 12.04], [1.8, 2.37, 11.96], [0.05, 0.54, 11.95], [1.8, 5.79, 13.12], [1.79, 0.28, 13.64], [0.0, 2.02, 13.84], [1.8, 3.64, 14.17], [0.04, 5.34, 14.75], [1.8, 7.17, 15.19], [1.79, 1.56, 15.65], [0.0, 3.23, 16.02], [1.79, 4.94, 16.44], [0.02, 6.71, 16.89], [-0.01, 1.09, 17.35], [1.79, 2.82, 17.78], [-0.0, 4.54, 18.17], [1.79, 6.26, 18.6], [1.79, 0.64, 19.04], [-0.0, 2.4, 19.51], [1.79, 4.12, 19.92], [-0.0, 5.82, 20.32], [0.0, 0.19, 20.73], [1.79, 2.01, 21.2], [0.0, 3.71, 21.74], [3.58, 3.71, 2.18], [5.36, 2.01, 2.72], [3.58, 0.19, 3.2], [3.58, 5.82, 3.6], [5.37, 4.12, 4.01], [3.58, 2.4, 4.41], [5.37, 0.65, 4.87], [5.37, 6.27, 5.34], [3.59, 4.54, 5.75], [5.38, 2.82, 6.16], [3.59, 1.09, 6.57], [3.57, 6.71, 7.03], [5.37, 4.96, 7.52], [3.59, 3.24, 7.9], [5.38, 1.54, 8.31], [5.33, 7.17, 8.71], [3.54, 5.34, 9.17], [5.36, 3.63, 9.72], [3.59, 2.03, 10.07], [5.38, 0.21, 10.41], [5.23, 5.74, 10.76], [3.52, 4.18, 11.98], [5.29, 2.31, 11.96], [3.54, 0.54, 11.95], [5.26, 5.74, 13.15], [5.37, 0.2, 13.5], [3.58, 2.02, 13.85], [5.36, 3.62, 14.2], [3.55, 5.34, 14.74], [5.34, 7.16, 15.21], [5.38, 1.53, 15.61], [3.59, 3.23, 16.02], [5.37, 4.96, 16.41], [3.57, 6.71, 16.89], [3.59, 1.09, 17.35], [5.38, 2.82, 17.76], [3.59, 4.54, 18.17], [5.37, 6.27, 18.58], [5.37, 0.64, 19.05], [3.58, 2.4, 19.51], [5.37, 4.12, 19.91], [3.58, 5.82, 20.32], [3.58, 0.19, 20.72], [5.36, 2.01, 21.2], [3.58, 3.71, 21.74], [7.15, 3.71, 2.18], [8.94, 2.01, 2.72], [7.15, 0.19, 3.19], [7.15, 5.82, 3.6], [8.93, 4.12, 4.01], [7.15, 2.4, 4.42], [8.94, 0.65, 4.87], [8.94, 6.27, 5.34], [7.16, 4.55, 5.77], [8.94, 2.82, 6.16], [7.16, 1.09, 6.58], [7.16, 6.72, 7.06], [8.94, 4.96, 7.51], [7.16, 3.25, 7.92], [8.93, 1.54, 8.31], [8.98, 7.17, 8.71], [7.17, 5.37, 9.22], [8.96, 3.63, 9.71], [7.16, 2.03, 10.1], [8.94, 0.2, 10.42], [9.11, 5.74, 10.78], [7.16, 3.9, 12.0], [9.02, 2.3, 11.96], [7.16, 0.57, 11.96], [9.06, 5.74, 13.16], [8.95, 0.2, 13.5], [7.16, 2.02, 13.83], [8.96, 3.62, 14.2], [7.16, 5.36, 14.73], [8.98, 7.16, 15.21], [8.94, 1.53, 15.61], [7.16, 3.24, 16.0], [8.95, 4.96, 16.41], [7.16, 6.72, 16.87], [7.16, 1.09, 17.34], [8.94, 2.82, 17.76], [7.15, 4.54, 18.16], [8.94, 6.27, 18.58], [8.94, 0.64, 19.05], [7.15, 2.4, 19.5], [8.94, 4.12, 19.91], [7.15, 5.82, 20.32], [7.15, 0.19, 20.73], [8.94, 2.01, 21.2], [7.15, 3.71, 21.74], [1.8, -1.22, 11.92]], "top_of_the_easiest_route_A": [[1.79, 3.15, 0.0], [0.0, 5.0, 0.0], [1.79, 6.81, 0.0], [0.0, 1.58, 1.15], [0.0, 7.17, 1.53], [1.79, 5.32, 1.85], [1.79, 5.32, 22.07], [0.0, 7.17, 22.39], [0.0, 1.58, 22.77], [5.36, 3.15, 0.0], [3.58, 5.0, 0.0], [5.36, 6.81, 0.0], [3.58, 1.58, 1.15], [3.58, 7.17, 1.53], [5.36, 5.32, 1.85], [5.36, 5.32, 22.07], [3.58, 7.17, 22.39], [3.58, 1.58, 22.77], [8.94, 3.15, 0.0], [7.15, 5.0, 0.0], [8.94, 6.81, 0.0], [7.15, 1.58, 1.15], [7.15, 7.17, 1.53], [8.94, 5.32, 1.85], [8.94, 5.32, 22.07], [7.15, 7.17, 22.39], [7.15, 1.58, 22.77], [0.0, 3.7, 2.19], [1.79, 1.99, 2.72], [0.0, 0.17, 3.19], [0.0, 5.8, 3.6], [1.79, 4.09, 4.01], [0.01, 2.36, 4.42], [1.79, 0.6, 4.87], [1.79, 6.23, 5.33], [-0.0, 4.49, 5.75], [1.79, 2.76, 6.16], [0.02, 1.03, 6.59], [-0.02, 6.64, 7.03], [1.8, 4.88, 7.46], [0.01, 3.17, 7.89], [1.8, 1.46, 8.33], [1.8, 7.11, 8.65], [1.8, 3.58, 9.76], [-0.02, 1.89, 10.01], [1.8, 0.09, 10.46], [3.05, 5.8, 12.43], [-0.15, 3.72, 11.69], [1.8, 2.22, 11.9], [-0.05, 0.54, 11.95], [0.53, 5.8, 12.43], [1.8, 0.22, 13.48], [0.1, 2.13, 13.78], [1.8, 3.95, 13.91], [0.01, 5.48, 14.76], [1.79, 7.22, 15.14], [1.8, 1.64, 15.56], [0.05, 3.33, 15.97], [1.79, 5.03, 16.41], [0.0, 6.79, 16.88], [0.03, 1.16, 17.34], [1.79, 2.88, 17.75], [0.01, 4.59, 18.15], [1.79, 6.32, 18.58], [1.79, 0.68, 19.06], [0.0, 2.44, 19.51], [1.79, 4.15, 19.91], [0.0, 5.84, 20.31], [-0.0, 0.21, 20.73], [1.79, 2.03, 21.2], [0.0, 3.72, 21.74], [3.58, 3.7, 2.19], [5.36, 1.99, 2.73], [3.57, 0.17, 3.19], [3.58, 5.8, 3.6], [5.36, 4.09, 4.01], [3.57, 2.36, 4.42], [5.36, 0.61, 4.87], [5.38, 6.22, 5.33], [3.59, 4.49, 5.75], [5.36, 2.76, 6.15], [3.57, 1.03, 6.59], [3.6, 6.64, 7.03], [5.38, 4.89, 7.5], [3.58, 3.17, 7.89], [5.37, 1.46, 8.29], [5.38, 7.07, 8.75], [3.62, 5.26, 9.2], [5.4, 3.56, 9.71], [3.61, 1.89, 10.02], [5.4, 0.1, 10.4], [5.38, 5.68, 10.86], [3.76, 3.73, 11.69], [5.54, 2.25, 11.94], [3.65, 0.53, 11.95], [5.39, 5.84, 13.18], [5.3, 0.4, 13.64], [3.49, 2.13, 13.78], [5.33, 3.68, 14.14], [3.58, 5.48, 14.76], [5.42, 7.25, 15.22], [5.33, 1.65, 15.65], [3.54, 3.33, 15.97], [5.36, 5.0, 16.41], [3.58, 6.79, 16.88], [3.56, 1.16, 17.34], [5.35, 2.88, 17.77], [3.57, 4.59, 18.15], [5.36, 6.31, 18.58], [5.36, 0.69, 19.04], [3.57, 2.44, 19.51], [5.36, 4.15, 19.91], [3.57, 5.84, 20.31], [3.58, 0.21, 20.73], [5.36, 2.02, 21.2], [3.57, 3.72, 21.74], [7.15, 3.7, 2.18], [8.94, 1.99, 2.73], [7.15, 0.17, 3.2], [7.15, 5.79, 3.6], [8.94, 4.09, 4.01], [7.16, 2.37, 4.41], [8.95, 0.61, 4.87], [8.93, 6.22, 5.33], [7.16, 4.49, 5.76], [8.95, 2.76, 6.15], [7.16, 1.04, 6.56], [7.16, 6.65, 7.05], [8.94, 4.89, 7.5], [7.16, 3.16, 7.89], [8.95, 1.46, 8.29], [8.94, 7.07, 8.75], [7.16, 5.28, 9.22], [8.92, 3.56, 9.71], [7.16, 1.91, 10.05], [8.92, 0.1, 10.4], [8.94, 5.68, 10.86], [7.16, 4.24, 12.12], [8.77, 2.25, 11.93], [7.16, 0.47, 12.08], [8.92, 5.84, 13.18], [9.02, 0.4, 13.64], [7.16, 2.09, 13.88], [8.98, 3.68, 14.14], [7.16, 5.38, 14.74], [8.9, 7.25, 15.22], [8.98, 1.65, 15.65], [7.16, 3.3, 16.02], [8.95, 5.0, 16.41], [7.15, 6.76, 16.9], [7.15, 1.14, 17.32], [8.95, 2.88, 17.77], [7.16, 4.58, 18.16], [8.94, 6.31, 18.58], [8.94, 0.69, 19.04], [7.15, 2.43, 19.5], [8.94, 4.15, 19.91], [7.15, 5.84, 20.31], [7.15, 0.21, 20.72], [8.94, 2.02, 21.2], [7.15, 3.72, 21.73], [-0.02, 5.26, 9.2], [1.8, 5.78, 10.54]]}, "notes_on_the_results": {"doubts": ["For P as an interstitial, or on a site beside an interstitial Cu atom, at the boundary: its highest hop along [1-40] moves 4 atoms at once, by 8.3 Å in all, in a cell only 9.1 Å wide, so its barrier may depend on that width."]}, "run_times": ["search for forms and paths on the learned potential PET-MAD, 29 runs (107 to 163 atoms): 3 to 2,527 s each on 8 vCPUs (AMD EPYC, Intel Xeon).", "search for forms and paths on the learned potential PET-MAD, 2 runs (161 to 163 atoms): 3,703 to 8,926 s each on 16 vCPUs (AMD EPYC, Intel Xeon).", "force constants on the learned potential PET-MAD, from which DFT's optimiser starts, 29 runs (161 to 163 atoms): 51 to 320 s each on 8 vCPUs (AMD EPYC, Intel Xeon).", "r²SCAN relaxations of forms, paths and saddles in the DFT code, 34 runs (161 to 163 atoms): 9 to 120 s each on one H100.", "r²SCAN single point, with a search for lower electronic states, in the DFT code, 21 runs (161 to 163 atoms): 54 to 68 s each on one H100.", "PBEsol stresses of the perfect crystal, for its lattice, in the DFT code (1 atoms): 4 s on 16 vCPUs (AMD EPYC).", "PBEsol single point, with a search for lower electronic states, in the DFT code, 11 runs (161 to 163 atoms): 26 to 32 s each on one H100.", "RPBE stresses of the perfect crystal, for its lattice, in the DFT code (1 atoms): 5 s on 16 vCPUs (AMD EPYC).", "RPBE single point, with a search for lower electronic states, in the DFT code, 11 runs (161 to 163 atoms): 27 to 37 s each on one H100.", "r²SCAN single point, with a search for lower electronic states, in the DFT code, 4 runs (107 to 162 atoms): 30 to 60 s each on one H200.", "PBEsol single point, with a search for lower electronic states, in the DFT code (162 atoms): 26 s on one H200.", "RPBE single point, with a search for lower electronic states, in the DFT code (162 atoms): 27 s on one H200.", "r²SCAN relaxations of forms, paths and saddles in the DFT code, 8 runs (107 to 109 atoms): 58 to 1,344 s each on 8 vCPUs (AMD EPYC).", "r²SCAN single point, with a search for lower electronic states, in the DFT code, 4 runs (108 to 109 atoms): 359 to 371 s each on 16 vCPUs (AMD EPYC).", "PBEsol single point, with a search for lower electronic states, in the DFT code, 7 runs (107 to 109 atoms): 307 to 333 s each on 8 vCPUs (AMD EPYC).", "RPBE single point, with a search for lower electronic states, in the DFT code, 7 runs (107 to 109 atoms): 325 to 412 s each on 8 vCPUs (AMD EPYC)."]}